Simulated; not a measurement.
{"formula": "K3Ce2TiS6", "space_group": "C2/m", "property": "Bader charges", "method": {"name": "r²SCAN+rVV10, with Bader's analysis of the density", "program": "our DFT code", "known_error": "In our tests on over 100 crystals, our DFT code's and VASP's mean charges of an element differed by 0.01 e in the median, and by about 0.3 e at most, in perchlorates, where our DFT code's match a calculation with all the electrons."}, "notes": ["A Bader charge is not an oxidation state: in a salt it's usually smaller, and in an alloy it also counts how the atoms share the space.", "Our own script averages the atoms' charges, and gives any maximum of the density on a bond between two like atoms of a non-metal or metalloid to those atoms.", "The remaining notes are on the crystal's structure and ground state.", "r²SCAN leaves the 4f electron of trivalent Ce at the Fermi level, which can make an insulator a metal. A partly filled 4f shell has several states in r²SCAN, and a calculation can end in one that is up to 0.1 eV per atom above the lowest.", "Beside the open 4f shell of trivalent Ce, Eu or Yb, the gap in r²SCAN+rVV10 usually opens at the 4f levels, and was 4 to 8 times too narrow in our tests on five oxides.", "r²SCAN+rVV10 can choose the wrong magnetic order, or give one to a crystal that really has none."], "values": {"mean_charges_e": {"K": 0.8, "Ce": 1.86, "Ti": 1.75, "S": -1.31}, "mean_basin_volumes_Å3": {"K": 21.0, "Ce": 20.3, "Ti": 10.8, "S": 32.4}}, "structure": {"cell": {"a": 7.019, "b": 12.12, "c": 7.615, "beta": 107.67}, "sites": [["K", "2a", 0, 0, 0], ["K", "4g", 0, 0.3303, 0], ["Ce", "4h", 0, 0.1685, 0.5], ["Ti", "2d", 0, 0.5, 0.5], ["S", "4i", 0.2659, 0, 0.698], ["S", "8j", 0.2235, 0.3461, 0.7041]], "relaxed_in": "r²SCAN+rVV10", "starting_structure": "a calculated one from the Alexandria database"}, "ground_state": {"method": "r²SCAN+rVV10", "program": "our DFT code", "energy_above_hull_meV_per_atom": 56, "magnetic_order": "antiferromagnetic"}, "run_times": {"this_property": ["Our DFT code, r²SCAN+rVV10 single point with Bader charges (24 atoms, 80 k-points, spin-polarised): 3.4 min on 16 vCPUs (Intel Xeon)."]}}